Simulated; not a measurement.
{"formula": "KRhF5", "space_group": "Imma", "property": "orbital make-up of the electronic states", "method": {"name": "r²SCAN, with Löwdin's projections of the states", "program": "our DFT code", "known_error": "In our tests on 61 crystals, our DFT code and VASP agreed within 0.05 eV on a centre and 1 point on a share nine times in ten, but another choice of orbitals often changes a share by 10 to 60% of itself, and typically moves a centre by 0.1 eV, or by 0.3 for an early metal's d and 0.7 for a metal's p."}, "notes": ["Our DFT code projects the states on free atoms' orbitals, made orthogonal by Löwdin's method, and our own script averages over energy, so counts and shares are approximate.", "A shell's centre is the mean energy of the middle 80% of its filled states, over all its element's atoms, and its marks are the means around their 10% and 90% points. Its count includes its share of the bonds, so a formally empty shell has one too.", "What a shell has below the lowest energy that is counted, as in the 2s bands of N, O and F, is left out, so its count can be short.", "Energies are from the valence-band top, and states are counted down to −12 eV, or −17 for K 3p. A shell may have gaps between its marks, so its centre is a mean and needn't be a level. Weight in a distant band can pull a mark far out, and the centre too.", "The shares of the highest filled and the lowest empty state are means over any states that are degenerate with them. Those within 0.3 eV can differ, since a flatter band nearby can outweigh that state.", "The rest of the states lies in shells that aren't named, such as most elements' outer s, or in no orbital, as between the atoms. Most metals' empty p shells aren't projected on, so their neighbours' counts and shares take in part of that weight.", "The remaining notes are on the crystal's structure and ground state.", "r²SCAN can choose the wrong magnetic order, or give one to a crystal that really has none."], "caution": "The crystal's structure or ground state is in some doubt; see the notes after the results.", "values": {"filled_shells": {"K 3p": {"electrons_per_atom": 6.0, "centre_eV": -10.75, "lower_mark_eV": -10.8, "upper_mark_eV": -10.7}, "Rh 4d": {"electrons_per_atom": 6.6, "centre_eV": -3.19, "lower_mark_eV": -6.3, "upper_mark_eV": -0.2}, "F 2p": {"electrons_per_atom": 5.5, "centre_eV": -3.53, "lower_mark_eV": -5.9, "upper_mark_eV": -1.6}}, "shares_within_0.3_eV_of_the_valence_band_top_percent": {"Rh 4d": 60, "F 2p": 39, "the rest": 2}, "shares_within_0.3_eV_of_the_conduction_band_bottom_percent": {"Rh 4d": 63, "F 2p": 36, "the rest": 2}, "shares_of_the_highest_filled_state_percent": {"Rh 4d": 61, "F 2p": 38, "the rest": 2}, "shares_of_the_lowest_empty_state_percent": {"Rh 4d": 63, "F 2p": 35, "the rest": 2}}, "structure": {"cell": {"a": 7.459, "b": 7.807, "c": 7.681}, "sites": [["K", "4e", 0, 0.25, 0.7186], ["Rh", "4c", 0.25, 0.25, 0.25], ["F", "4e", 0, 0.25, 0.338], ["F", "8g", 0.25, 0.0077, 0.25], ["F", "8i", 0.194, 0.25, 0.0105]], "relaxed_in": "r²SCAN", "starting_structure": "a calculated one from the Alexandria database"}, "ground_state": {"method": "r²SCAN", "program": "our DFT code", "energy_above_hull_meV_per_atom": 15, "magnetic_order": "antiferromagnetic"}, "notes_on_the_results": {"notes": ["The highest energy at which K 3p holds most of the states is −10.58 eV, and the next band begins 2.80 eV above that.", "The remaining notes are on the crystal's structure and ground state.", "The crystal lies 15 meV per atom above another structure of this formula, one built by analogy in space group P2_12_12_1.", "Without a U, the gap in r²SCAN of a compound with moments on an open d shell can be several times too narrow.", "The ground state leaves out spin–orbit coupling, which is strong on Rh, and can change or remove the moments, and with them the order and any gap."]}, "run_times": {"this_property": ["Our DFT code, r²SCAN single point with density of states (14 atoms, 6×6×6 k-mesh, 11×11×11 k-mesh for the density of states, spin-polarised): 64 s on 16 vCPUs (AMD EPYC)."]}}